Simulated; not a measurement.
{"formula": "C4H10I3NZr", "space_group": "P-1", "property": "electric field gradients and quadrupole couplings", "method": {"name": "r²SCAN+rVV10", "program": "dft", "known_error": "In our tests on 74 crystals, 83 quadrupole couplings of various elements lay typically 10% from the measured ones, and within 25% four times in five, though small ones can be far off."}, "notes": ["The gradients are for atoms at rest. Vzz is the tensor's principal value of largest size. A coupling is the size of eQVzz/h, for the isotope's tabulated quadrupole moment Q (Stone, IAEA, INDC(NDS)-0833, 2021). A site's number counts its element's sites in the structure's order.", "Spin–orbit coupling is left out, which can move the gradients at and beside I. In our tests it moved some heavy elements' by next to nothing, and Bi's in Bi₂Se₃ by over half.", "Our tests had no ²H, and no ¹⁴N in a molecule. Where water or a CH₃, NH₃ or NH₄ group turns, a measured coupling is an average, and can be far smaller.", "The remaining notes are on the crystal's structure and ground state.", "The gap in r²SCAN+rVV10 is typically 20 to 30% too narrow, by our tests."], "caution": "Some of these results are doubtful; see the notes after them.", "structure": {"cell": {"a": 7.07, "b": 7.464, "c": 11.616, "alpha": 88.6, "beta": 107.6, "gamma": 107.78}, "sites": [["N", "2i", 0.0712, 0.1563, 0.269], ["H", "2i", 0.0004, 0.3847, 0.1787], ["H", "2i", 0.0941, 0.6207, 0.6301], ["H", "2i", 0.0879, 0.597, 0.3583], ["H", "2i", 0.1739, 0.9455, 0.3601], ["H", "2i", 0.141, 0.1086, 0.4527], ["H", "2i", 0.1723, 0.4321, 0.4561], ["H", "2i", 0.2628, 0.4308, 0.2589], ["H", "2i", 0.4953, 0.1834, 0.3392], ["H", "2i", 0.463, 0.3548, 0.428], ["H", "2i", 0.5139, 0.1532, 0.4938], ["Zr", "2i", 0.1718, 0.9693, 0.8714], ["C", "2i", 0.0659, 0.4469, 0.3687], ["C", "2i", 0.1059, 0.3597, 0.2649], ["C", "2i", 0.1993, 0.0957, 0.3768], ["C", "2i", 0.4314, 0.2037, 0.4107], ["I", "2i", 0.04, 0.7723, 0.0757], ["I", "2i", 0.3472, 0.2307, 0.7259], ["I", "2i", 0.4581, 0.7567, 0.9107]], "relaxed_in": "r²SCAN+rVV10", "starting_structure": "a measured one from the Crystallography Open Database"}, "values": {"sites": {"N": {"Vzz_1e21_V_per_m2": 5.72, "asymmetry": 0.52, "isotope": "14N", "quadrupole_coupling_size_MHz": 2.83, "highest_NQR_line_MHz": 2.49}, "H1": {"Vzz_1e21_V_per_m2": 2.53, "asymmetry": 0.13, "isotope": "2H", "quadrupole_coupling_size_MHz": 0.175, "highest_NQR_line_MHz": 0.137}, "H2": {"Vzz_1e21_V_per_m2": 2.78, "asymmetry": 0.03, "isotope": "2H", "quadrupole_coupling_size_MHz": 0.192, "highest_NQR_line_MHz": 0.146}, "H3": {"Vzz_1e21_V_per_m2": 2.82, "asymmetry": 0.03, "isotope": "2H", "quadrupole_coupling_size_MHz": 0.195, "highest_NQR_line_MHz": 0.148}, "H4": {"Vzz_1e21_V_per_m2": 2.74, "asymmetry": 0.07, "isotope": "2H", "quadrupole_coupling_size_MHz": 0.189, "highest_NQR_line_MHz": 0.145}, "H5": {"Vzz_1e21_V_per_m2": 2.63, "asymmetry": 0.05, "isotope": "2H", "quadrupole_coupling_size_MHz": 0.181, "highest_NQR_line_MHz": 0.138}, "H6": {"Vzz_1e21_V_per_m2": 2.8, "asymmetry": 0.03, "isotope": "2H", "quadrupole_coupling_size_MHz": 0.193, "highest_NQR_line_MHz": 0.146}, "H7": {"Vzz_1e21_V_per_m2": 2.62, "asymmetry": 0.04, "isotope": "2H", "quadrupole_coupling_size_MHz": 0.181, "highest_NQR_line_MHz": 0.137}, "H8": {"Vzz_1e21_V_per_m2": 2.78, "asymmetry": 0.03, "isotope": "2H", "quadrupole_coupling_size_MHz": 0.192, "highest_NQR_line_MHz": 0.146}, "H9": {"Vzz_1e21_V_per_m2": 2.82, "asymmetry": 0.03, "isotope": "2H", "quadrupole_coupling_size_MHz": 0.195, "highest_NQR_line_MHz": 0.148}, "H10": {"Vzz_1e21_V_per_m2": 2.83, "asymmetry": 0.03, "isotope": "2H", "quadrupole_coupling_size_MHz": 0.196, "highest_NQR_line_MHz": 0.148}, "Zr": {"Vzz_1e21_V_per_m2": -10.5, "asymmetry": 0.69, "isotope": "91Zr", "quadrupole_coupling_size_MHz": 44.6, "highest_NQR_line_MHz": 12.4}, "C1": {"Vzz_1e21_V_per_m2": 0.75, "asymmetry": 0.08}, "C2": {"Vzz_1e21_V_per_m2": 2.34, "asymmetry": 0.37}, "C3": {"Vzz_1e21_V_per_m2": 2.78, "asymmetry": 0.25}, "C4": {"Vzz_1e21_V_per_m2": 0.69, "asymmetry": 0.43}, "I1": {"Vzz_1e21_V_per_m2": -26.8, "asymmetry": 0.35, "Vzz_axis": "at 88° to its shortest bond (to Zr)", "isotope": "127I", "quadrupole_coupling_size_MHz": 447, "highest_NQR_line_MHz": 131}, "I2": {"Vzz_1e21_V_per_m2": 22.8, "asymmetry": 0.68, "Vzz_axis": "towards a neighbouring Zr", "isotope": "127I", "quadrupole_coupling_size_MHz": 380, "highest_NQR_line_MHz": 106}, "I3": {"Vzz_1e21_V_per_m2": -19.4, "asymmetry": 0.83, "Vzz_axis": "at 86° to its shortest bond (to Zr)", "isotope": "127I", "quadrupole_coupling_size_MHz": 322, "highest_NQR_line_MHz": 87.7}}}, "ground_state": {"method": "r²SCAN+rVV10", "program": "dft", "energy_above_hull_meV_per_atom": 94, "magnetic_order": "none"}, "notes_on_the_results": {"notes": ["By Löwdin's projections, I1's p orbital along the axis of Vzz holds 1.89 electrons, and the two across it 1.71 each on average; I2's p orbital along the axis of Vzz holds 1.67 electrons, and the two across it 1.85 each on average; I3's p orbital along the axis of Vzz holds 1.86 electrons, and the two across it 1.73 each on average. These counts move charge from anions to cations, so they compare only between sites with like neighbours, and to about 0.03 electron. In our tests an imbalance of under 0.2 electron followed the gradient poorly.", "Where the asymmetry is near 1, Vzz's sign and axis say little."]}, "run_times": {"this_property": ["r²SCAN+rVV10 single point with electric field gradients (38 atoms, 90 k-points): 28 s on 16 vCPUs (AMD EPYC).", "r²SCAN+rVV10 single point (38 atoms, 90 k-points): 43 s on 16 vCPUs (AMD EPYC).", "Together these used 19 vCPU-minutes."]}}